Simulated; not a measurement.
{"formula": "KMn(HSO4)(SO4)·2H2O", "space_group": "P1", "property": "magnetic ground state among collinear orders", "method": {"name": "r²SCAN+U (U = 1.7 eV on Mn)", "program": "dft", "known_error": "On oxides and halides with a U in our tests, it told rightly whether a magnet has a net moment or is an antiferromagnet in 158 of 184, missed measured ordered moments by 0.3 μB on average, and gave an order to 10 of 11 that really have none. Its competing phases and elements may have used any of our builds. Put on one zero, their energies agreed within 0.13 meV per atom in nine of ten, but about one magnetic run in fifty ended in another state."}, "notes": ["The moments are spins alone, and a site's is that within a sphere whose radius is about 0.4 of its atom's shortest bond.", "In our tests on oxides of divalent Mn or Ni, the gap in r²SCAN with a U was mostly too narrow, by up to 1.8 eV."], "caution": "Some of these results are doubtful; see the notes after them.", "values": {"magnetic_order": "ferromagnetic", "kind_of_order_is_decided_in_this_method": false, "net_moment_μB_per_formula_unit": 5.0, "magnetisation_T": 0.27, "site_moments_μB": {"Mn": 4.27}, "list_of_orders": [{"order": "spins opposed in all of the Mn–Mn pairs at 4.68 Å, none at 5.86 Å and none at 8.26 Å", "energy_meV_per_magnetic_atom": -0.2}, {"order": "spins opposed in all of the Mn–Mn pairs at 4.68 Å, all at 5.86 Å and all at 8.26 Å", "energy_meV_per_magnetic_atom": -0.1}, {"order": "spins opposed in all of the Mn–Mn pairs at 4.68 Å, all at 5.86 Å and none at 8.26 Å", "energy_meV_per_magnetic_atom": -0.1}, {"order": "spins opposed in all of the Mn–Mn pairs at 4.68 Å, none at 5.86 Å and all at 8.26 Å", "energy_meV_per_magnetic_atom": -0.1}, {"order": "parallel spins", "energy_meV_per_magnetic_atom": 0}]}, "structure": {"cell": {"a": 4.677, "b": 5.859, "c": 8.265, "alpha": 103.19, "beta": 98.89, "gamma": 96.99}, "sites": [["K", "1a", 0.0295, 0.0015, -0.0044], ["Mn", "1a", 0.999, 0.0025, 0.508], ["H", "1a", 0.0525, 0.6509, 0.6802], ["H", "1a", 0.3633, 0.7015, 0.6342], ["H", "1a", 0.4886, 0.5287, 0.0168], ["H", "1a", 0.6192, 0.2829, 0.3918], ["H", "1a", 0.912, 0.3404, 0.3285], ["S", "1a", 0.3725, 0.6756, 0.2589], ["S", "1a", 0.6113, 0.3175, 0.7524], ["O", "1a", 0.1894, 0.7702, 0.6519], ["O", "1a", 0.2021, 0.8701, 0.2913], ["O", "1a", 0.1984, 0.4409, 0.2259], ["O", "1a", 0.3696, 0.2837, 0.6049], ["O", "1a", 0.4825, 0.6966, 0.0942], ["O", "1a", 0.492, 0.2989, 0.9067], ["O", "1a", 0.6277, 0.7089, 0.3949], ["O", "1a", 0.7868, 0.554, 0.7822], ["O", "1a", 0.7906, 0.1262, 0.7167], ["O", "1a", 0.7848, 0.2155, 0.3558]], "relaxed_in": "r²SCAN+U (U = 1.7 eV on Mn)", "starting_structure": "a calculated one from the Materials Project"}, "ground_state": {"method": "r²SCAN+U", "program": "dft", "energy_above_hull_meV_per_atom": 3}, "notes_on_the_results": {"notes": ["By their coarse meshes of k-points, the list's energies can be several meV off.", "The lowest orders that were compared lie within 1 meV per magnetic atom of each other, so in this method the crystal would order only below about 10 K, if at all, unless other pairs of spins couple more strongly.", "The magnetic order is undecided, since the lowest states are too close to rank with confidence. One of them has opposed spins and no net moment, and the values are for another.", "No state is clearly lower than this one, of those found from eight collinear starts. The list's distances and energies, per Mn, are from rougher runs with fewer k-points, on the structure relaxed from parallel spins. With the full k-points, and relaxed only where that promised a gain, the best other state lies 0.2 meV per Mn lower. That is so slight that parallel spins are shown by convention. The gap depends on the order: in r²SCAN+U and on the same k-points, another state, with opposed spins and no net moment, has a gap that is 0.16 eV wider. The list leaves out further states, from −0.1 up."]}}